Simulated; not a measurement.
{"formula": "MnBr2F8", "space_group": "P-1", "property": "magnetic ground state among collinear orders", "method": {"name": "r²SCAN+rVV10", "program": "dft", "known_error": "On insulators without a U in our tests, it told rightly whether a magnet has a net moment or is an antiferromagnet in 124 of 135, missed measured ordered moments by 0.4 μB on average, and gave an order to 9 of 22 that really have none. Its competing phases and elements may have used any of our builds. Put on one zero, their energies agreed within 0.13 meV per atom in nine of ten, but about one magnetic run in fifty ended in another state."}, "notes": ["The moments are spins alone, and a site's is that within a sphere whose radius is about 0.4 of its atom's shortest bond.", "A label such as F1 counts that element's sites, in the structure's order.", "Without a U, the gap in r²SCAN+rVV10 of a compound with moments on an open d shell can be several times too narrow."], "caution": "Some of these results are doubtful; see the notes after them.", "structure": {"cell": {"a": 4.889, "b": 5.565, "c": 6.452, "alpha": 112.21, "beta": 96.29, "gamma": 98.89}, "sites": [["Mn", "1a", 0, 0, 0], ["Br", "2i", 0.2442, 0.201, 0.5755], ["F", "2i", 0.1606, 0.7694, 0.8077], ["F", "2i", 0.2002, 0.2982, 0.8751], ["F", "2i", 0.2968, 0.0646, 0.2472], ["F", "2i", 0.3756, 0.6063, 0.3371]], "relaxed_in": "r²SCAN+rVV10", "starting_structure": "a calculated one from the Alexandria database"}, "values": {"magnetic_order": "ferromagnetic", "kind_of_order_is_decided_in_this_method": false, "net_moment_μB_per_formula_unit": 5.0, "magnetisation_T": 0.37, "site_moments_μB": {"Mn": 3.11, "Br": 0.09, "F1": 0.06, "F2": 0.03, "F4": 0.25}, "list_of_orders": [{"order": "parallel spins", "energy_meV_per_magnetic_atom": 0}, {"order": "spins opposed in half of the Mn–Mn pairs at 4.89 Å, half at 5.57 Å and none at 6.45 Å", "energy_meV_per_magnetic_atom": 0.2}, {"order": "spins opposed in all of the Mn–Mn pairs at 4.89 Å, all at 5.57 Å and none at 6.45 Å", "energy_meV_per_magnetic_atom": 0.4}, {"order": "spins opposed in none of the Mn–Mn pairs at 4.89 Å, all at 5.57 Å and none at 6.45 Å", "energy_meV_per_magnetic_atom": 30}]}, "ground_state": {"method": "r²SCAN+rVV10", "program": "dft", "energy_above_hull_meV_per_atom": 225}, "notes_on_the_results": {"notes": ["By their coarse meshes of k-points, the list's energies can be several meV off.", "The crystal's relaxation moved far from the starting structure.", "The magnetic order is undecided, since the lowest states are too close to rank with confidence. One of them has opposed spins and no net moment, and the values are for another.", "This is the lowest state found from 13 collinear starts. The list's distances and energies, per Mn, are from rougher runs with fewer k-points, on the structure relaxed from parallel spins. With the full k-points, and relaxed only where that promised a gain, the best other state of short period (spins opposed in all of the pairs at 4.89 Å, all at 5.57 Å and none at 6.45 Å) lies 0.4 meV per Mn higher. An order that turns over less often, as with two layers up and two down, or unevenly, as with one spin in four, lies closer to parallel spins, at +0.2 meV per Mn with the full k-points, but isn't counted as the best other state. The list leaves out further states, from +31 up."]}}